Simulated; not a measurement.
{"formula": "Ba2Al7Ge", "space_group": "P-4m2", "property": "plasma frequency and Fermi velocity", "method": {"name": "r²SCAN", "program": "The DFT code and BoltzTraP2 26.3.1", "known_error": "In our tests on 28 metals, its plasma frequencies missed the measured ones by 13% in the median and were mostly too high, most of all in the magnets Fe and FeSn, at 1.7 and 2.6 times the measured."}, "notes": ["BoltzTraP2 interpolated the bands from 10773 irreducible k-points. The sums over the Fermi surface are at 300 K, without spin–orbit coupling. The plasma frequency is Drude's, unscreened. All electrons are taken to have one mean free path λ, which isn't calculated. Correlations that make electrons heavier are left out."], "values": {"plasma_frequency_eV": 4.23, "rms_fermi_velocity_1e5_m_per_s": 8.3, "resistivity_times_mean_free_path_1e-16_ohm_m2": 24.5, "lowest_plasma_frequency_eV": 1.52, "highest_plasma_frequency_eV": 5.07, "resistivity_times_mean_free_path_along_best_axis_1e-16_ohm_m2": 17.4, "resistivity_times_mean_free_path_along_worst_axis_1e-16_ohm_m2": 130}, "structure": {"cell": {"a": 4.63, "c": 11.027}, "sites": [["Ba", "2g", 0, 0.5, 0.2533], ["Al", "1a", 0, 0, 0], ["Al", "1b", 0.5, 0.5, 0], ["Al", "1c", 0.5, 0.5, 0.5], ["Al", "2g", 0, 0.5, 0.624], ["Al", "2g", 0, 0.5, 0.869], ["Ge", "1d", 0, 0, 0.5]], "relaxed_in": "r²SCAN", "starting_structure": "a calculated one from the Alexandria database"}, "ground_state": {"method": "r²SCAN", "program": "dft", "energy_above_hull_meV_per_atom": 43, "magnetic_order": "none"}, "notes_on_the_results": {"notes": ["The plasma frequency is 5.07 eV in the ab plane and 1.52 along c, with a root mean square of 4.23. On their own k-mesh, these sums have 0.24 states per eV and atom at the Fermi level.", "The resistivity times λ is 17.4 × 10⁻¹⁶ Ω m² in the ab plane and 130 along c, with a harmonic mean of 24.5."]}, "run_times": {"this_property": ["r²SCAN single point with band energies (10 atoms, 196 k-points, bands at 40 k-points): 16 s on 4 vCPUs (AMD EPYC).", "r²SCAN single point with band energies, 17 runs (10 atoms, 196 k-points): from 7 s (bands at 98 k-points) to 51 s (bands at 2,155 k-points) on 16 vCPUs (AMD EPYC), summing to 7.5 min.", "BoltzTraP2, band interpolation and Boltzmann transport, 5 runs (10 atoms, 5 bands): from 5 s (40 irreducible k-points) to 20 s (1,440 irreducible k-points) on 4 vCPUs (AMD EPYC), summing to 50 s.", "BoltzTraP2, band interpolation and Boltzmann transport, 2 runs (10 atoms, 5 bands): 72 s (3,915 irreducible k-points) and 8.7 min (10,773 irreducible k-points) on 32 vCPUs.", "Together these used 7.3 vCPU-hours."]}}